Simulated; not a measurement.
{"formula": "HfTiW", "space_group": "Imma", "property": "Bader charges", "method": {"name": "r²SCAN, with Bader's analysis of the density", "program": "our DFT code", "known_error": "In our tests on over 100 crystals, our DFT code's and VASP's mean charges of an element differed by 0.01 e in the median, and by about 0.3 e at most, in perchlorates, where our DFT code's match a calculation with all the electrons."}, "notes": ["A Bader charge is not an oxidation state: in a salt it's usually smaller, and in an alloy it also counts how the atoms share the space.", "Our own script averages the atoms' charges, and gives any maximum of the density on a bond between two like atoms of a non-metal or metalloid to those atoms.", "Electrons between the atoms, as in an electride, count as an atom's unless the density has a maximum there.", "The values leave out spin–orbit coupling."], "values": {"mean_charges_e": {"Hf": 1.05, "Ti": 0.74, "W": -1.78}, "mean_basin_volumes_Å3": {"Hf": 17.0, "Ti": 12.5, "W": 25.2}}, "structure": {"cell": {"a": 5.212, "b": 5.587, "c": 7.521}, "sites": [["Hf", "4e", 0, 0.25, 0.6244], ["Ti", "4a", 0, 0, 0], ["W", "4c", 0.25, 0.25, 0.25]], "relaxed_in": "r²SCAN", "starting_structure": "a calculated one from the Alexandria database"}, "ground_state": {"method": "r²SCAN", "program": "our DFT code", "energy_above_hull_meV_per_atom": 115, "magnetic_order": "none"}, "run_times": {"this_property": ["Our DFT code, r²SCAN single point with Bader charges (6 atoms, 800 k-points): 45 s on 4 vCPUs (Intel Xeon)."]}}